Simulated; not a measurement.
{"step": "SiHF* → SiH* + F*", "face": "Mo₃Si(110)", "about": "Part of a network of reactions for the thermal atomic layer deposition of Mo3Si on itself. The slab was cut from the crystal at rev-vdW-DF2's lattice (a = 4.891 Å), and is 6.7 Å thick, with its lowest 44% of atoms held and Si outermost. In rev-vdW-DF2 it had the lowest surface energy of 15 endings of 5 low-index faces that aren't polar, each in its smallest cell, at chemical potentials midway between those of the film's equilibria with its two neighbouring solids. In rev-vdW-DF2's tests of this slab with Cl, CO and an adatom, a finer k-mesh than the energies' moved an energy of adsorption by up to 0.008 eV (0.5%), a wider cell (where the site was the same) by 0.005 eV (0.3%), and more held layers by 0.05 eV (3.1%), where the percentages are of those energies' mean size.", "method": "Plane-wave PAW DFT in our DFT code. rev-vdW-DF2 made the structures and vibrations, from starts that learned potentials proposed, and r²SCAN+rVV10, optB88-vdW and RPBE are single points on those structures. optB88-vdW is close kin to rev-vdW-DF2, so their agreement shows little, and RPBE has no dispersion, so it binds large fragments too weakly. A star marks what is adsorbed. Each fragment is alone in its cell on a clean face, where a film that grows is crowded and rough. Energies are electronic, with no zero-point energy unless they say so. The slab is Mo48Si24, with its lowest 32 atoms held, in a cell of 1.35 nm² by 22.5 Å, with a dipole correction. Its k-mesh is 2×2 shifted for structures and 3×3 shifted for energies, which are extrapolated from a Gaussian smearing of 0.2 eV. Each energy had a search for lower electronic states. rev-vdW-DF2's also tested for a magnet, and the other methods have spin only where it found one. Wavenumbers are with the slab held still, so by the reduced mass the stretch of a bond to one of its atoms is too low, by up to about half where that atom is much the lighter. Reactants and products are each at their lowest found, and apart, from runs that aren't among those timed here. Atoms count as bonded within 1.22 times the sum of their covalent radii plus 0.1 Å, and hollows of different stacking aren't told apart.", "search": "The learned potential PET-MAD began 18 scans and 40 guesses with the bonds half made, and refined the lowest, which it also tried at 24 other places. Another learned potential climbed from 32 copies of the lowest tops. DFT tried 3 of the lowest paths, and a lower one may exist. Moves between sites and conformers are taken to be faster than the step. One calculator jumped between all these structures, which is the likely cause of any warning on its trajectory's energy.", "known_errors": ["Against 15 barriers of small molecules on Ru, Rh, Ir and NiAl, derived from measurements (three are those of functionals that match molecular beams, one of them RPBE), the mean absolute error was 0.41 eV (46% of the mean size) in rev-vdW-DF2, 0.50 (55%) in r²SCAN+rVV10, 0.35 (39%) in optB88-vdW and 0.16 (18%) in RPBE. On average rev-vdW-DF2 put the 7 from the gas 0.56 eV (77%) too low, the 5 splittings on the surface 0.29 eV (31%) too low and the 3 recombinations 0.28 eV (22%) too high. In rev-vdW-DF2, 29 differences between them of over 0.2 eV (0.87 on average) were 58% off, and 86% had the right sign. So rev-vdW-DF2 missed our pass mark (0.2 eV and 25%, with differences under 50% off and 85% right in sign). RPBE met it. Trends between faces are barely tested. No measured case had a halogen, a precursor or a large ligand, or was on Mo or a silicide.", "A random 162 steps were searched again on PET-MAD alone, about three times as hard and from another seed. In rev-vdW-DF2 its top was over 0.1 eV lower (about 14% of a typical barrier) in 24, and that much higher in 11. Only 10 of the lower ones were converged saddles that lead to the products, and those were at most 0.5 eV lower.", "As a test of the program alone, VASP made r²SCAN+rVV10 single points on the same structures for 1099 steps of smaller fragments without spin. Its barriers differed from our DFT code's by a mean 0.004 eV (0.6% of their mean size), and by at most 0.03."], "outcome": "The top is a saddle that was converged on DFT's forces, with a negative curvature along its mode. DFT relaxations from its two sides gave the structures before and after it. Those could stop at 0.05 eV/Å, so either may be a shelf and no true minimum.", "top_above_the_reactants_eV": {"rev-vdW-DF2": 0.69, "r²SCAN+rVV10": 0.79, "optB88-vdW": 0.66, "RPBE": 0.71, "range": "0.13 eV, 18% of their mean size (0.13 eV without RPBE)"}, "reaction_energy_eV": {"rev-vdW-DF2": 0.15, "r²SCAN+rVV10": 0.19, "optB88-vdW": 0.12, "RPBE": 0.13, "range": "0.07 eV, 47% of their mean size (0.07 eV without RPBE)", "signs": "agree"}, "rates": {"about": "By transition-state theory, at kT/h over the highest in free energy of the top and the two sides, with no tunnelling, diffusion or count of equivalent paths. Where two fragments meet, a constant is per site, and is to be multiplied by both coverages. The adsorbate's atoms vibrate harmonically on a rigid slab, with imaginary modes and those under 50 cm⁻¹ raised to that, which understates the entropy of what is loosely bound.", "°C": [200, 300, 400], "forward": {"rev-vdW-DF2_zero_point_change_to_the_top_eV": -0.03, "rev-vdW-DF2_prefactor_over_the_top_at_300_°C_per_s": "3.8e+12", "log10_rate_constant_per_s": {"rev-vdW-DF2": [5.4, 6.7, 7.6], "r²SCAN+rVV10": [4.3, 5.8, 6.9], "optB88-vdW": [5.7, 7.0, 7.8], "RPBE": [5.2, 6.5, 7.5], "range": [1.4, 1.2, 0.9], "range_without_RPBE": [1.4, 1.2, 0.9]}}, "backward": {"rev-vdW-DF2_zero_point_change_to_the_top_eV": 0.0, "rev-vdW-DF2_prefactor_over_the_top_at_300_°C_per_s": "3.0e+12", "log10_rate_constant_per_s": {"rev-vdW-DF2": [6.7, 7.7, 8.4], "r²SCAN+rVV10": [6.0, 7.1, 7.9], "optB88-vdW": [6.7, 7.7, 8.4], "RPBE": [6.2, 7.3, 8.1], "range": [0.7, 0.6, 0.5], "range_without_RPBE": [0.7, 0.6, 0.5]}}}, "in_rev-vdW-DF2": {"apart": {"SiHF*": "Si to 2 Mo and 2 Si; H to 1 Mo", "F*": "F to 1 Si", "SiH*": "Si to 2 Mo and 2 Si"}, "along_the_path": {"before": {"eV_against_the_top_on_the_structures_mesh": -0.15, "parting_F1–Si2_Å": 1.65, "bonded": "Si to 2 Mo and 2 Si"}, "top": {"eV_against_the_top_on_the_structures_mesh": 0.0, "parting_F1–Si2_Å": 1.82, "bonded": "F to 1 Si; Si to 2 Mo and 2 Si"}, "after": {"eV_against_the_top_on_the_structures_mesh": -0.41, "parting_F1–Si2_Å": 2.89, "bonded": "F to 1 Si; Si to 2 Mo and 2 Si"}}, "at_the_top": {"bonds_to_the_slab_Å": {"F1–Si(s)": [2.06], "Si2–Mo(s)": [2.52, 2.56], "Si2–Si(s)": [2.54, 2.62]}, "own_bonds_Å": {"F1–Si2": 1.82, "Si2–H3": 1.49}, "bader_charge_e": -0.47, "bader_charges_e": {"F1": -0.88, "Si2": 1.02, "H3": -0.61}, "work_function_eV": {"clean": 4.7, "with_it": 4.86}, "d_band_centre_of_the_bonded_atoms_when_clean_eV": -0.28, "largest_move_of_a_slab_atom_Å": 0.09, "wavenumbers_cm-1": "122i 120 170 175 341 431 479 749 2134", "structure_Å": "F1 0.00 0.00 2.03; Si2 -0.09 1.72 1.46; H3 -0.18 2.35 2.81; Si(s) 0.02 -0.34 0.00; Mo(s) -1.60 1.66 -0.56; Mo(s) 1.52 1.90 -0.52; Si(s) -0.05 3.90 0.00"}}, "run_times": ["a search for a fragment's poses with the learned potential PET-MAD (75 atoms): 153 s on 16 vCPUs (AMD EPYC).", "a search for a step's saddles with the learned potential PET-MAD (75 atoms): 882 s on 16 vCPUs (AMD EPYC).", "rev-vdW-DF2 search for a saddle and its ends in our DFT code, with the learned potential PET-MAD choosing the steps, 2 runs (75 atoms): 586 to 711 s each on 16 vCPUs (AMD EPYC).", "rev-vdW-DF2 relaxation of a slab in our DFT code (72 atoms): 31 s on 16 vCPUs (AMD EPYC).", "rev-vdW-DF2 single point on a slab in our DFT code, with a search for lower electronic states, 3 runs (72 to 75 atoms): 19 to 363 s each on 16 vCPUs (AMD EPYC).", "r²SCAN+rVV10 single point on a slab in our DFT code, with a search for lower electronic states, 2 runs (72 to 75 atoms): 95 to 179 s each on 16 vCPUs (AMD EPYC).", "optB88-vdW single point on a slab in our DFT code, with a search for lower electronic states, 2 runs (72 to 75 atoms): 30 to 77 s each on 16 vCPUs (AMD EPYC).", "RPBE single point on a slab in our DFT code, with a search for lower electronic states, 2 runs (72 to 75 atoms): 39 to 59 s each on 16 vCPUs (AMD EPYC).", "searches for saddles and their ends with a learned potential, and not DFT (75 atoms): 14 s on one shared H100.", "rev-vdW-DF2 force constants of an adsorbate by finite differences in our DFT code (75 atoms): 365 s on 16 vCPUs (AMD EPYC)."]}